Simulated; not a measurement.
{"step": "Ta(NH3)Br3* → TaBr3* + NH3*", "face": "ε-TaN(10-11)", "about": "Part of a network of reactions for the thermal atomic layer deposition of TaN on itself. The slab was cut from the crystal at rev-vdW-DF2's lattice (a = 5.210, c = 2.913 Å), and is 9.2 Å thick, with its lowest 58% of atoms held and N outermost. In rev-vdW-DF2 it had the lowest surface energy of 12 endings with the film's own formula, of 4 low-index faces that aren't polar, each in its smallest cell. In rev-vdW-DF2's tests of this slab with Cl, CO and an adatom, a finer k-mesh than the energies' moved an energy of adsorption by up to 0.02 eV (0.7%), a wider cell (where the site was the same) by 0.006 eV (0.3%), and more held layers by 0.03 eV (1.1%), where the percentages are of those energies' mean size. Vibrations are taken on a rigid slab, so by the reduced mass the stretch of a bond to one of its N, other than H's, can be a quarter or more too low. The film is taken to be this form of the crystal, though it may grow in another, or be amorphous.", "method": "Plane-wave PAW DFT in our DFT code. rev-vdW-DF2 made the structures and vibrations, from starts that learned potentials proposed, and r²SCAN+rVV10, optB88-vdW and RPBE are single points on those structures. optB88-vdW is close kin to rev-vdW-DF2, so their agreement shows little, and RPBE has no dispersion, so it binds large fragments too weakly. A star marks what is adsorbed. Each fragment is alone in its cell on a clean face, where a film that grows is crowded and rough. Energies are electronic, with no zero-point energy unless they say so. The slab is Ta48N48, with its lowest 56 atoms held, in a cell of 1.12 nm² by 27.5 Å, with a dipole correction. Its k-mesh is 2×2 shifted for structures and 3×3 shifted for energies, which are extrapolated from a Gaussian smearing of 0.2 eV. Each energy had a search for lower electronic states. rev-vdW-DF2's also tested for a magnet, and the other methods have spin only where it found one. Wavenumbers are with the slab held still, so by the reduced mass the stretch of a bond to one of its atoms is too low, by up to about half where that atom is much the lighter. Reactants and products are each at their lowest found, and apart, from runs that aren't among those timed here. Atoms count as bonded within 1.22 times the sum of their covalent radii plus 0.1 Å, and hollows of different stacking aren't told apart.", "search": "The learned potential PET-MAD began 18 scans and 40 guesses with the bonds half made, and refined the lowest, which it also tried at 24 other places. Another learned potential climbed from 32 copies of the lowest tops. DFT tried 3 of the lowest paths, and a lower one may exist. Moves between sites and conformers are taken to be faster than the step. One calculator jumped between all these structures, which is the likely cause of any warning on its trajectory's energy.", "known_errors": ["Against 15 barriers of small molecules on Ru, Rh, Ir and NiAl, derived from measurements (three are those of functionals that match molecular beams, one of them RPBE), the mean absolute error was 0.41 eV (46% of the mean size) in rev-vdW-DF2, 0.50 (55%) in r²SCAN+rVV10, 0.35 (39%) in optB88-vdW and 0.16 (18%) in RPBE. On average rev-vdW-DF2 put the 7 from the gas 0.56 eV (77%) too low, the 5 splittings on the surface 0.29 eV (31%) too low and the 3 recombinations 0.28 eV (22%) too high. In rev-vdW-DF2, 29 differences between them of over 0.2 eV (0.87 on average) were 58% off, and 86% had the right sign. So rev-vdW-DF2 missed our pass mark (0.2 eV and 25%, with differences under 50% off and 85% right in sign). RPBE met it. Trends between faces are barely tested. No measured case had a halogen, a precursor or a large ligand, or was on Mo or a silicide.", "In all 26 whole reactions that were checked against tabulated enthalpies (of metal halides, carbonyls and RuO₄), all four methods put the way from the gaseous precursor to the film too far uphill, by a mean 1.6 to 1.9 eV a molecule (47% to 57% of the mean size). Their spread doesn't show this error, and how it's shared among the steps is unknown.", "A random 162 steps were searched again on PET-MAD alone, about three times as hard and from another seed. In rev-vdW-DF2 its top was over 0.1 eV lower (about 14% of a typical barrier) in 24, and that much higher in 11. Only 10 of the lower ones were converged saddles that lead to the products, and those were at most 0.5 eV lower.", "As a test of the program alone, VASP made r²SCAN+rVV10 single points on the same structures for 1099 steps of smaller fragments without spin. Its barriers differed from our DFT code's by a mean 0.004 eV (0.6% of their mean size), and by at most 0.03."], "outcome": "The top is a saddle that was converged on DFT's forces, with a negative curvature along its mode. DFT relaxations from its two sides gave the structures before and after it. Those could stop at 0.05 eV/Å, so either may be a shelf and no true minimum.", "top_above_the_reactants_eV": {"rev-vdW-DF2": 0.89, "r²SCAN+rVV10": 0.97, "optB88-vdW": 0.88, "RPBE": 0.74, "range": "0.23 eV, 26% of their mean size (0.09 eV without RPBE)"}, "reaction_energy_eV": {"rev-vdW-DF2": -0.48, "r²SCAN+rVV10": -0.48, "optB88-vdW": -0.47, "RPBE": -0.44, "range": "0.04 eV, 9% of their mean size (0.01 eV without RPBE)", "signs": "agree"}, "rates": {"about": "By transition-state theory, at kT/h over the highest in free energy of the top and the two sides, with no tunnelling, diffusion or count of equivalent paths. Where two fragments meet, a constant is per site, and is to be multiplied by both coverages. The adsorbate's atoms vibrate harmonically on a rigid slab, with imaginary modes and those under 50 cm⁻¹ raised to that, which understates the entropy of what is loosely bound.", "°C": [200, 300, 400], "forward": {"rev-vdW-DF2_zero_point_change_to_the_top_eV": -0.07, "rev-vdW-DF2_prefactor_over_the_top_at_300_°C_per_s": "5.2e+13", "log10_rate_constant_per_s": {"rev-vdW-DF2": [5.0, 6.6, 7.7], "r²SCAN+rVV10": [4.1, 5.9, 7.1], "optB88-vdW": [5.1, 6.7, 7.8], "RPBE": [6.5, 7.8, 8.8], "range": [2.4, 1.9, 1.7], "range_without_RPBE": [1.0, 0.8, 0.7]}}, "backward": {"rev-vdW-DF2_zero_point_change_to_the_top_eV": -0.07, "rev-vdW-DF2_prefactor_over_the_top_at_300_°C_per_s": "6.0e+13", "log10_rate_constant_per_s": {"rev-vdW-DF2": [-0.1, 2.4, 4.2], "r²SCAN+rVV10": [-1.0, 1.7, 3.6], "optB88-vdW": [0.1, 2.6, 4.3], "RPBE": [1.9, 4.0, 5.6], "range": [2.9, 2.3, 2.0], "range_without_RPBE": [1.1, 0.9, 0.7]}}}, "in_rev-vdW-DF2": {"apart": {"Ta(NH3)Br3*": "Ta to 2 N and 5 Ta; Br to 2 Ta; Br to 1 Ta (×2)", "TaBr3*": "Ta to 2 N and 5 Ta; Br to 2 Ta; Br to 1 Ta (×2)", "NH3*": "N to 1 Ta"}, "along_the_path": {"before": {"eV_against_the_top_on_the_structures_mesh": -0.89, "parting_Ta1–N5_Å": 2.32, "bonded": "Ta to 2 N and 5 Ta; Br to 2 Ta; Br to 1 Ta (×2)"}, "top": {"eV_against_the_top_on_the_structures_mesh": 0.0, "parting_Ta1–N5_Å": 3.35, "bonded": "Ta to 2 N and 5 Ta; Br to 2 Ta; Br to 1 Ta (×2)"}, "after": {"eV_against_the_top_on_the_structures_mesh": -1.36, "parting_Ta1–N5_Å": 4.3, "bonded": "Ta to 2 N and 5 Ta; Br to 2 Ta; Br to 1 Ta (×2); N to 1 Ta"}}, "at_the_top": {"bonds_to_the_slab_Å": {"Ta1–N(s)": [2.06, 2.11], "Ta1–Ta(s)": [2.58, 3.13, 3.48, 3.54, 3.55], "Br2–Ta(s)": [2.77, 2.98], "Br3–Ta(s)": [2.81], "Br4–Ta(s)": [2.81]}, "own_bonds_Å": {"Ta1–Br2": 2.84, "Ta1–Br3": 2.7, "Ta1–Br4": 2.65, "N5–H6": 1.02, "N5–H7": 1.02, "N5–H8": 1.02}, "bader_charge_e": -0.25, "bader_charges_e": {"Ta1": 1.55, "Br2": -0.61, "Br3": -0.6, "Br4": -0.6, "N5": -1.04, "H6": 0.35, "H7": 0.35, "H8": 0.36}, "work_function_eV": {"clean": 4.28, "with_it": 3.7}, "d_band_centre_of_the_bonded_atoms_when_clean_eV": 0.92, "largest_move_of_a_slab_atom_Å": 0.15, "wavenumbers_cm-1": "187i 41 44 62 67 80 84 97 99 106 113 130 142 157 169 186 207 291 1063 1600 1610 3341 3457 3466", "structure_Å": "Ta1 0.00 0.00 1.00; Br2 2.13 -1.77 1.61; Br3 1.86 1.80 1.75; Br4 -1.90 1.44 2.15; N5 -2.08 -1.89 2.81; H6 -2.18 -2.91 2.93; H7 -1.63 -1.55 3.66; H8 -3.02 -1.49 2.80; Ta(s) -1.04 -0.24 -1.36; Ta(s) 0.90 2.39 -0.82; Ta(s) 0.92 -2.88 -0.87; N(s) 1.03 0.32 -0.82; Ta(s) -2.18 2.36 -0.49; Ta(s) 3.14 -0.25 -0.47; N(s) -0.55 -1.77 0.09"}}, "run_times": ["a search for a fragment's poses with the learned potential PET-MAD (104 atoms): 810 s on 16 vCPUs (AMD EPYC).", "a search for a step's saddles with the learned potential PET-MAD (104 atoms): 768 s on 16 vCPUs (AMD EPYC).", "rev-vdW-DF2 search for a saddle and its ends in our DFT code, with the learned potential PET-MAD choosing the steps, 2 runs (104 atoms): 1,171 to 4,359 s each on 16 vCPUs (AMD EPYC, Intel Xeon).", "rev-vdW-DF2 relaxation of a slab in our DFT code (96 atoms): 72 s on 16 vCPUs (AMD EPYC).", "rev-vdW-DF2 single point on a slab in our DFT code, with a search for lower electronic states, 3 runs (96 to 104 atoms): 88 to 1,029 s each on 16 vCPUs (AMD EPYC, Intel Xeon).", "r²SCAN+rVV10 single point on a slab in our DFT code, with a search for lower electronic states, 2 runs (96 to 104 atoms): 280 to 775 s each on 16 vCPUs (AMD EPYC, Intel Xeon).", "optB88-vdW single point on a slab in our DFT code, with a search for lower electronic states, 2 runs (96 to 104 atoms): 127 to 159 s each on 16 vCPUs (AMD EPYC, Intel Xeon).", "RPBE single point on a slab in our DFT code, with a search for lower electronic states, 2 runs (96 to 104 atoms): 78 to 103 s each on 16 vCPUs (AMD EPYC, Intel Xeon).", "searches for saddles and their ends with a learned potential, and not DFT (104 atoms): 36 s on one shared H100.", "rev-vdW-DF2 force constants of an adsorbate by finite differences in our DFT code, 2 runs (104 atoms): 841 to 1,740 s each on 16 vCPUs (Intel Xeon)."]}